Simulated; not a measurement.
{"formula": "Co7Pt3", "space_group": "C2/m", "property": "Bader charges", "method": {"name": "r²SCAN, with Bader's analysis of the density", "program": "our DFT code", "known_error": "In our tests on over 100 crystals, our DFT code's and VASP's mean charges of an element differed by 0.01 e in the median, and by about 0.3 e at most, in perchlorates, where our DFT code's match a calculation with all the electrons."}, "notes": ["Sites are numbered by element in the order of the structure's list, and are given only where an element's atoms differ by 0.05 e or more.", "A Bader charge is not an oxidation state: in a salt it's usually smaller, and in an alloy it also counts how the atoms share the space.", "Our own script averages the atoms' charges, and gives any maximum of the density on a bond between two like atoms of a non-metal or metalloid to those atoms.", "Electrons between the atoms, as in an electride, count as an atom's unless the density has a maximum there.", "The values leave out spin–orbit coupling.", "The remaining notes are on the crystal's structure and ground state.", "r²SCAN puts the magnetic metals Cr, Fe and Co too low in energy beside many of their compounds, so one that has been made can seem unstable, most of all where that element is among its competing phases.", "r²SCAN can give a metal moments that are too large, or that the real one lacks, and can choose the wrong order."], "structure": {"cell": {"a": 13.283, "b": 3.695, "c": 5.198, "beta": 102.73}, "sites": [["Co", "2a", 0, 0, 0], ["Co", "4i", 0.2, 0, 0.5956], ["Co", "4i", 0.4005, 0, 0.6997], ["Co", "4i", 0.4052, 0, 0.1948], ["Pt", "2c", 0, 0, 0.5], ["Pt", "4i", 0.1969, 0, 0.1068]], "relaxed_in": "r²SCAN", "starting_structure": "a calculated one from the Alexandria database"}, "values": {"mean_charges_e": {"Co": 0.36, "Pt": -0.84}, "charges_of_unlike_sites_e": {"Co1": 0.34, "Co2": 0.4, "Co3": 0.3, "Co4": 0.39, "Pt1": -0.95, "Pt2": -0.78}, "mean_basin_volumes_Å3": {"Co": 10.4, "Pt": 17.2}}, "ground_state": {"method": "r²SCAN", "program": "our DFT code", "energy_above_hull_meV_per_atom": 41, "magnetic_order": "ferromagnetic"}, "run_times": {"this_property": ["Our DFT code, r²SCAN single point with Bader charges (10 atoms, 768 k-points, spin-polarised): 2.3 min on 16 vCPUs (AMD EPYC)."]}}